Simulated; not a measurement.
{"formula": "LaRh2", "space_group": "Fd-3m", "property": "relaxed structure and formation energy", "method": {"name": "r²SCAN", "program": "dft", "known_error": "On alloys and other crystals with few anions or none in our tests, it missed measured formation enthalpies by 0.05 eV per atom and volumes by 1.5% on average."}, "notes": ["A learned potential took the relaxation's first steps, and DFT finished it. No distortion of lower symmetry was looked for, except any that an order of spins or orbitals brings, so the crystal may be unstable against one.", "The hull is built from a list of measured and predicted phases of these elements, in the same method. Most of those were relaxed by a learned potential and then loosely by DFT, which in a few left the potential's cell as it was.", "In our tests the cohesive energies of 22 transition metals missed by 0.4 eV per atom on average, and a compound carries its elements' errors in proportion.", "The states at the Fermi level are averaged over about 0.1 eV.", "The formation energy is relative to double hcp La and fcc Rh.", "Our list of phases has no other structure of this formula, so none was compared."], "values": {"formation_energy_eV_per_atom": -0.731, "energy_above_hull_meV_per_atom": 0, "cohesive_energy_eV_per_atom": 5.67, "band_gap_eV": 0.0, "states_at_fermi_level_per_eV_per_atom": 0.41, "unenhanced_sommerfeld_coefficient_mJ_per_K2_per_mol_of_atoms": 0.96, "density_g_per_cm3": 10.22, "volume_Å3_per_atom": 18.66, "magnetic_order": "none", "dimensions_of_bonding": 3, "is_polar": false, "nearest_neighbours_Å": {"Rh–Rh": 2.71, "La–Rh": 3.17}, "neighbours": {"La": "12 Rh at 3.17 Å and 4 La at 3.31 Å", "Rh": "6 Rh at 2.71 Å and 6 La at 3.17 Å [icosahedron]"}, "lowest_mixture_of_other_formulas": [{"formula": "LaRh3", "space_group": "P6_3/mmc", "share_of_atoms": 0.667, "formation_energy_eV_per_atom": -0.553, "structure_is_from": "the Materials Project"}, {"formula": "LaRh", "space_group": "P6_3/mmc", "share_of_atoms": 0.333, "formation_energy_eV_per_atom": -0.812, "structure_is_from": "Alexandria"}], "energy_above_that_mixture_meV_per_atom": -92}, "measured": ["Measured at an unlisted temperature: a = 7.628 Å (Transactions of the Metallurgical Society of AIME 245, 1561, 1969; COD 1539384). The relaxed volume is 0.9% larger.", "Measured: Sommerfeld coefficient 2.13 mJ/(K²·mol of atoms).", "Measured: band gap 0 eV (a metal, no gap).", "Measured: volume 18.63 Å³/atom (diffraction).", "Measured: volume 18.49 Å³/atom (diffraction)."], "structure": {"origin_choice": 2, "cell": {"a": 7.651}, "sites": [["La", "8a", 0.125, 0.125, 0.125], ["Rh", "16d", 0.5, 0.5, 0.5]], "relaxed_in": "r²SCAN", "before_relaxation": {"source": "a measured one from the Crystallography Open Database", "space_group": "Fd-3m", "origin_choice": 2, "cell": {"a": 7.628}, "sites": [["La", "8a", 0.125, 0.125, 0.125], ["Rh", "16d", 0.5, 0.5, 0.5]]}}, "notes_on_the_results": {"notes": ["The relaxed crystal is itself among the listed phases, one from the Materials Project, and the Materials Project or the COD lists a sample in its space group.", "No lower state came from starting with parallel spins."]}, "run_times": {"relaxation_and_ground_state": ["The learned potential PET-MAD, first guess at the structure, which DFT may not use (6 atoms): 12 s on 4 vCPUs (AMD EPYC).", "r²SCAN single point, 5 runs (6 atoms): from 4 s (7×7×7 k-mesh, light settings) to 17 s (7×7×7 k-mesh, spin-polarised, light settings) on 4 vCPUs, summing to 48 s.", "r²SCAN relaxation (6 atoms, 7×7×7 k-mesh, 4 steps): 11 s on 4 vCPUs (Intel Xeon 6975P-C).", "r²SCAN single point with band energies (6 atoms, 432 k-points, bands at 72 k-points): 9 s on 4 vCPUs (AMD EPYC).", "Together these used 5.3 vCPU-minutes."]}}